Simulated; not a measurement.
{"material": "Ag on F-terminated diamond(110)", "family": "contacts to diamond", "design": {"semiconductor": "diamond", "face": "(110)", "contact": "Ag", "termination": "F"}, "name": "Ag on F-terminated diamond(110)", "semiconductor": "diamond", "semiconductor_face": "(110)", "contact": "Ag", "contact_structure": "fcc", "contact_space_group": "Fm-3m", "spin": "none, so any magnetic order is left out", "terminating_element": "F", "segregated_element": null, "method": "Periodic cells of alternating semiconductor and contact, each with two interfaces and its own orientation of the contact, which takes the strain. The learned potential PET-MAD chose each cell's endings and arrangement. Our DFT code then relaxed all but the semiconductor's middle in r²SCAN (PAW, 480 eV). A barrier joins r²SCAN's Fermi level to the bulk's HSE06 band edges through the electrostatic potential in that middle, with spin–orbit coupling in the valence edge. It and the interface energy are means of the cell's two interfaces. The interface energy is against the bulk semiconductor and the strained contact, whose strain energy is the learned potential's, at the chemical potentials given, which are in the middle of any range that is left free, and against the pure element for any added atoms. That with no reservoir has each cell at the potentials that favour it least, of those that the two crystals allow. A relaxation has settled once its forces are under 0.12 eV/Å and the next step promises under 0.03 eV, or once they are under 0.35 eV/Å and two steps have gained under 0.03 eV.", "check_against_measurements": {"summary": "This method failed its comparison with measurements on such contacts. Against published hole barriers of 38 contacts on bare or terminated diamond, it was 0.62 eV off (root mean square), and 0.31 eV too high on average. The difference between two contacts or terminations was 0.66 eV off, which ties with the 0.67 eV of predicting none. Compounds and interface energies are unchecked. That comparison came before terminated faces were made to keep their order, and a rerun of most of those cases was no better. The calculated gap is 5.30 eV, against a measured 5.47 (as quoted by Baumann and Nemanich, Journal of Applied Physics 83, 2072, 1998). So these values are this method's, and aren't known to be a real contact's.", "properties": {}}, "notes": ["the interface energy includes the added atoms' binding, against their own gas or crystal, so it can be negative", "every interface is clean and at 0 K; the search lets the outer 3 to 4 Å of each crystal mix, which for a reactive metal can take up most or all of the contact, as that may be only 11 Å thick", "the search is short and can miss the lowest arrangement, and the barriers have no image lowering or band bending", "the k-mesh is shifted to leave out the zone's centre, so states at a band's very edge aren't sampled; a negative barrier means that the Fermi level lies in the band, and its size is rough", "VASP supplied the band edges' small steps from the k-mesh to the true extrema, and the spin–orbit shift", "each face has one terminating atom for each of its outer atoms, and the search favoured arrangements that keep that layer on it under the contact"], "electron_barrier_eV": 0.66, "hole_barrier_eV": 4.63, "hse06_band_gap_eV": 5.3, "interface_energy_J_per_m2": -3.75, "interface_energy_with_no_reservoir_J_per_m2": -3.75, "values_are": "means over the cells", "cells_without_a_result": 0, "barrier_standard_error_eV": 0.13, "barrier_standard_error_is": "from the 0.23 eV by which such a contact's cells usually scatter", "chemical_potentials_against_the_elements_eV": {"C": 0.0, "Ag": 0.0}, "cells": [{"contact_face": "(111)", "contact_strains_percent": [0.1, -1.9], "area_angstrom2": 35.9, "formula": "C120Ag30F16", "electron_barrier_eV": 0.81, "hole_barrier_eV": 4.49, "interface_energy_J_per_m2": -3.84, "k_mesh": [6, 4, 1], "largest_force_eV_per_angstrom": 0.229, "relaxation_settled": true, "thickest_mixed_layer_angstrom": 0.0, "contact_atoms": 30, "contact_atoms_over_3.6_angstrom_from_the_semiconductors": 30, "structure_from_the_learned_potential": {"lattice_angstrom": [[-5.035, 0.0, 0.0], [-2.518, -7.121, 0.0], [1.959, 0.469, 37.28]], "species": ["Ag", "Ag", "Ag", "Ag", "Ag", "Ag", "Ag", "Ag", "Ag", "Ag", "F", "F", "F", "F", "F", "F", "F", "F", "C", "C", "C", "C", "C", "C", "C", "C", "C", "C", "C", "C", "C", "C", "C", "C", "C", "C", "C", "C", "C", "C", "C", "C", "C", "C", "C", "C", "C", "C", "C", "C", "C", "C", "C", "C", "C", "C", "C", "C", "C", "C", "C", "C", "C", "C", "C", "C", "C", "C", "C", "C", "C", "C", "C", "C", "C", "C", "C", "C", "C", "C", "C", "C", "C", "C", "C", "C", "C", "C", "C", "C", "C", "C", "C", "C", "C", "C", "C", "C", "C", "C", "C", "C", "C", "C", "C", "C", "C", "C", "C", "C", "C", "C", "C", "C", "C", "C", "C", "C", "C", "C", "C", "C", "C", "C", "C", "C", "C", "C", "C", "C", "C", "C", "C", "C", "C", "C", "C", "C", "F", "F", "F", "F", "F", "F", "F", "F", "Ag", "Ag", "Ag", "Ag", "Ag", "Ag", "Ag", "Ag", "Ag", "Ag", "Ag", "Ag", "Ag", "Ag", "Ag", "Ag", "Ag", "Ag", "Ag", "Ag"], "cartesian_positions_angstrom": [[-4.861, -2.984, -14.439], [-4.857, -5.834, -14.434], [-4.86, -0.134, -14.433], [-2.336, -1.56, -14.428], [-2.337, -4.406, -14.428], [-3.998, -1.562, -12.086], [-3.997, -4.4, -12.083], [-6.512, -5.836, -12.074], [-1.479, -0.127, -12.059], [-1.478, -2.982, -12.053], [-1.256, -2.196, -9.38], [-3.765, -2.197, -9.376], [-6.3, -5.773, -9.39], [-3.773, -5.777, -9.381], [-5.027, -0.496, -9.37], [-5.035, -4.068, -9.372], [-2.529, -4.073, -9.372], [-2.513, -0.493, -9.371], [-1.26, -2.71, -8.116], [-6.294, -6.27, -8.122], [-3.774, -2.709, -8.116], [-3.772, -6.275, -8.118], [-2.512, -7.101, -8.113], [-5.034, -3.539, -8.118], [-5.034, -7.095, -8.114], [-2.518, -3.544, -8.118], [-1.259, -1.772, -6.923], [-3.778, -5.338, -6.927], [-5.036, -0.913, -6.918], [-6.293, -5.338, -6.922], [-2.519, -0.913, -6.923], [-3.778, -1.773, -6.922], [-5.036, -4.476, -6.927], [-2.518, -4.481, -6.924], [-2.517, -7.126, -5.659], [-3.776, -6.238, -5.661], [-6.296, -6.238, -5.655], [-3.778, -2.68, -5.662], [-5.037, -7.124, -5.665], [-1.264, -2.678, -5.662], [-5.04, -3.564, -5.67], [-2.521, -3.571, -5.665], [-5.034, -0.9, -4.401], [-5.034, -4.45, -4.406], [-6.291, -5.339, -4.403], [-3.774, -1.783, -4.408], [-2.515, -4.456, -4.402], [-3.777, -5.339, -4.406], [-2.518, -0.894, -4.405], [-1.26, -1.782, -4.406], [-5.036, -3.561, -3.147], [-6.294, -6.231, -3.147], [-2.518, -3.561, -3.147], [-3.777, -6.231, -3.147], [-2.518, 0.0, -3.147], [-3.777, -2.67, -3.147], [0.0, 0.0, -3.147], [-1.259, -2.67, -3.147], [-3.777, -1.78, -1.888], [-5.036, -4.451, -1.888], [-1.259, -1.78, -1.888], [-2.518, -4.451, -1.888], [-3.777, -5.341, -1.888], [-2.518, -0.89, -1.888], [-6.294, -5.341, -1.888], [-5.036, -0.89, -1.888], [-2.518, 0.0, -0.629], [-3.777, -2.67, -0.629], [0.0, 0.0, -0.629], [-1.259, -2.67, -0.629], [-2.518, -3.561, -0.629], [-3.777, -6.231, -0.629], [-5.036, -3.561, -0.629], [-6.294, -6.231, -0.629], [-3.777, -5.341, 0.629], [-2.518, -0.89, 0.629], [-6.294, -5.341, 0.629], [-5.036, -0.89, 0.629], [-1.259, -1.78, 0.629], [-2.518, -4.451, 0.629], [-3.777, -1.78, 0.629], [-5.036, -4.451, 0.629], [-2.518, -3.561, 1.888], [-3.777, -6.231, 1.888], [-5.036, -3.561, 1.888], [-6.294, -6.231, 1.888], [0.0, 0.0, 1.888], [-1.259, -2.67, 1.888], [-2.518, 0.0, 1.888], [-3.777, -2.67, 1.888], [-1.259, -1.78, 3.147], [-2.518, -4.451, 3.147], [-3.777, -1.78, 3.147], [-5.036, -4.451, 3.147], [-6.294, -5.341, 3.147], [-5.036, -0.89, 3.147], [-3.777, -5.341, 3.147], [-2.518, -0.89, 3.147], [-2.521, -7.122, 4.401], [-3.768, -2.671, 4.406], [-5.034, -3.549, 4.4], [-3.78, -6.236, 4.404], [-2.512, -3.558, 4.405], [-5.037, -7.125, 4.406], [-6.297, -6.234, 4.404], [-1.259, -2.666, 4.407], [-5.033, -4.45, 5.657], [-5.037, -0.893, 5.657], [-2.515, -4.453, 5.662], [-3.775, -1.772, 5.662], [-3.774, -5.337, 5.654], [-6.29, -5.344, 5.668], [-2.518, -0.886, 5.669], [-1.262, -1.775, 5.668], [-2.518, -3.562, 6.923], [-5.033, -3.564, 6.919], [-3.778, -2.678, 6.91], [-5.034, 0.001, 6.912], [-5.037, -7.11, 6.922], [-6.297, -6.228, 6.93], [-3.775, -6.224, 6.918], [-1.257, -2.679, 6.921], [-3.78, -5.328, 8.188], [-5.034, -0.902, 8.177], [-2.524, -4.466, 8.185], [-3.774, -1.762, 8.168], [-6.297, -5.326, 8.189], [-5.038, -4.462, 8.181], [-2.518, -0.897, 8.174], [-1.26, -1.759, 8.174], [-2.519, -7.097, 9.378], [-5.036, -7.089, 9.373], [-3.777, -2.693, 9.368], [-3.773, -6.263, 9.381], [-2.519, -3.523, 9.37], [-6.302, -6.259, 9.384], [-1.259, -2.696, 9.372], [-5.034, -3.523, 9.367], [-2.514, -0.485, 10.639], [-5.031, -0.491, 10.636], [-3.768, -2.19, 10.638], [-2.529, -4.05, 10.624], [-5.035, -4.049, 10.622], [-1.259, -2.193, 10.643], [-6.301, -5.75, 10.652], [-3.78, -5.76, 10.644], [-3.821, -6.774, 13.293], [-1.303, -2.508, 13.31], [-3.819, -3.921, 13.31], [-6.337, -5.36, 13.329], [-3.82, -1.078, 13.331], [-0.446, -1.079, 15.674], [-2.961, -5.355, 15.674], [-5.476, -3.928, 15.677], [-2.957, -2.508, 15.682], [-5.472, -6.778, 15.685], [-7.135, -6.782, 18.064], [-4.615, -5.357, 18.067], [-2.098, -3.935, 18.066], [-4.617, -2.509, 18.065], [-2.098, -1.086, 18.069], [-3.759, -1.088, 20.458], [-3.758, -6.786, 20.462], [-6.276, -5.36, 20.46], [-3.758, -3.937, 20.458], [-1.239, -2.513, 20.462]]}, "structure_relaxed_in_r2scan": {"lattice_angstrom": [[-5.035, 0.0, 0.0], [-2.518, -7.121, 0.0], [1.912, 0.52, 38.544]], "species": ["Ag", "Ag", "Ag", "Ag", "Ag", "Ag", "Ag", "Ag", "Ag", "Ag", "F", "F", "F", "F", "F", "F", "F", "F", "C", "C", "C", "C", "C", "C", "C", "C", "C", "C", "C", "C", "C", "C", "C", "C", "C", "C", "C", "C", "C", "C", "C", "C", "C", "C", "C", "C", "C", "C", "C", "C", "C", "C", "C", "C", "C", "C", "C", "C", "C", "C", "C", "C", "C", "C", "C", "C", "C", "C", "C", "C", "C", "C", "C", "C", "C", "C", "C", "C", "C", "C", "C", "C", "C", "C", "C", "C", "C", "C", "C", "C", "C", "C", "C", "C", "C", "C", "C", "C", "C", "C", "C", "C", "C", "C", "C", "C", "C", "C", "C", "C", "C", "C", "C", "C", "C", "C", "C", "C", "C", "C", "C", "C", "C", "C", "C", "C", "C", "C", "C", "C", "C", "C", "C", "C", "C", "C", "C", "C", "F", "F", "F", "F", "F", "F", "F", "F", "Ag", "Ag", "Ag", "Ag", "Ag", "Ag", "Ag", "Ag", "Ag", "Ag", "Ag", "Ag", "Ag", "Ag", "Ag", "Ag", "Ag", "Ag", "Ag", "Ag"], "cartesian_positions_angstrom": [[-4.856, -2.986, -15.109], [-4.854, -5.836, -15.11], [-4.856, -0.137, -15.11], [-2.337, -1.562, -15.108], [-2.337, -4.409, -15.109], [-4.008, -1.519, -12.721], [-4.013, -4.367, -12.722], [-6.526, -5.791, -12.721], [-1.49, -0.094, -12.714], [-1.492, -2.942, -12.709], [-1.256, -2.175, -9.352], [-3.778, -2.177, -9.353], [-6.294, -5.739, -9.356], [-3.777, -5.747, -9.358], [-5.03, -0.469, -9.372], [-5.038, -4.037, -9.368], [-2.521, -4.038, -9.369], [-2.523, -0.473, -9.368], [-1.259, -2.697, -8.114], [-6.294, -6.259, -8.119], [-3.777, -2.697, -8.116], [-3.777, -6.261, -8.118], [-2.516, -7.094, -8.123], [-5.036, -3.531, -8.123], [-5.037, -7.093, -8.121], [-2.519, -3.532, -8.124], [-1.259, -1.766, -6.918], [-3.777, -5.329, -6.923], [-5.036, -0.901, -6.922], [-6.294, -5.328, -6.924], [-2.518, -0.903, -6.922], [-3.777, -1.766, -6.92], [-5.036, -4.464, -6.926], [-2.517, -4.464, -6.926], [-2.517, -7.12, -5.662], [-3.777, -6.231, -5.665], [-6.294, -6.231, -5.665], [-3.776, -2.672, -5.665], [-5.036, -7.12, -5.664], [-1.26, -2.673, -5.664], [-5.036, -3.561, -5.667], [-2.518, -3.563, -5.665], [-5.036, -0.892, -4.406], [-5.035, -4.45, -4.408], [-6.293, -5.341, -4.406], [-3.776, -1.781, -4.407], [-2.517, -4.452, -4.406], [-3.776, -5.342, -4.406], [-2.518, -0.89, -4.406], [-1.26, -1.781, -4.407], [-5.036, -3.561, -3.147], [-6.294, -6.231, -3.147], [-2.518, -3.561, -3.147], [-3.777, -6.231, -3.147], [-2.518, 0.0, -3.147], [-3.777, -2.67, -3.147], [0.0, 0.0, -3.147], [-1.259, -2.67, -3.147], [-3.777, -1.78, -1.888], [-5.036, -4.451, -1.888], [-1.259, -1.78, -1.888], [-2.518, -4.451, -1.888], [-3.777, -5.341, -1.888], [-2.518, -0.89, -1.888], [-6.294, -5.341, -1.888], [-5.036, -0.89, -1.888], [-2.518, 0.0, -0.629], [-3.777, -2.67, -0.629], [0.0, 0.0, -0.629], [-1.259, -2.67, -0.629], [-2.518, -3.561, -0.629], [-3.777, -6.231, -0.629], [-5.036, -3.561, -0.629], [-6.294, -6.231, -0.629], [-3.777, -5.341, 0.629], [-2.518, -0.89, 0.629], [-6.294, -5.341, 0.629], [-5.036, -0.89, 0.629], [-1.259, -1.78, 0.629], [-2.518, -4.451, 0.629], [-3.777, -1.78, 0.629], [-5.036, -4.451, 0.629], [-2.518, -3.561, 1.888], [-3.777, -6.231, 1.888], [-5.036, -3.561, 1.888], [-6.294, -6.231, 1.888], [0.0, 0.0, 1.888], [-1.259, -2.67, 1.888], [-2.518, 0.0, 1.888], [-3.777, -2.67, 1.888], [-1.259, -1.78, 3.147], [-2.518, -4.451, 3.147], [-3.777, -1.78, 3.147], [-5.036, -4.451, 3.147], [-6.294, -5.341, 3.147], [-5.036, -0.89, 3.147], [-3.777, -5.341, 3.147], [-2.518, -0.89, 3.147], [-2.517, -7.12, 4.404], [-3.776, -2.67, 4.405], [-5.035, -3.558, 4.402], [-3.777, -6.232, 4.405], [-2.516, -3.559, 4.405], [-5.037, -7.121, 4.404], [-6.294, -6.231, 4.404], [-1.258, -2.67, 4.405], [-5.036, -4.45, 5.659], [-5.035, -0.891, 5.66], [-2.518, -4.452, 5.662], [-3.776, -1.78, 5.662], [-3.778, -5.34, 5.663], [-6.294, -5.342, 5.663], [-2.516, -0.889, 5.663], [-1.259, -1.781, 5.664], [-2.517, -3.563, 6.922], [-5.036, -3.563, 6.92], [-3.777, -2.673, 6.919], [-5.035, -0.0, 6.918], [-5.036, -7.12, 6.921], [-6.294, -6.232, 6.922], [-3.776, -6.231, 6.921], [-1.258, -2.674, 6.921], [-3.778, -5.329, 8.18], [-5.036, -0.904, 8.177], [-2.519, -4.463, 8.183], [-3.775, -1.768, 8.174], [-6.294, -5.326, 8.178], [-5.035, -4.463, 8.181], [-2.516, -0.903, 8.179], [-1.259, -1.767, 8.177], [-2.517, -7.093, 9.374], [-5.035, -7.092, 9.377], [-3.776, -2.696, 9.372], [-3.776, -6.258, 9.376], [-2.518, -3.531, 9.38], [-6.294, -6.259, 9.372], [-1.259, -2.698, 9.372], [-5.036, -3.531, 9.378], [-2.523, -0.474, 10.624], [-5.041, -0.472, 10.619], [-3.766, -2.19, 10.617], [-2.524, -4.034, 10.626], [-5.045, -4.038, 10.622], [-1.253, -2.183, 10.61], [-6.286, -5.745, 10.612], [-3.771, -5.747, 10.616], [-3.796, -6.848, 13.905], [-1.279, -2.574, 13.91], [-3.796, -3.998, 13.915], [-6.314, -5.422, 13.913], [-3.796, -1.151, 13.914], [-0.43, -1.112, 16.294], [-2.948, -5.386, 16.295], [-5.466, -3.96, 16.296], [-2.948, -2.536, 16.297], [-5.465, -6.809, 16.294], [-7.157, -6.789, 18.667], [-4.64, -5.364, 18.668], [-2.122, -3.94, 18.668], [-4.64, -2.516, 18.668], [-2.122, -1.091, 18.668], [-3.766, -1.061, 21.062], [-3.765, -6.758, 21.062], [-6.283, -5.333, 21.062], [-3.766, -3.91, 21.062], [-1.248, -2.485, 21.063]]}}, {"contact_face": "(110)", "contact_strains_percent": [0.1, 0.1], "area_angstrom2": 35.9, "formula": "C112Ag27F16", "electron_barrier_eV": 0.54, "hole_barrier_eV": 4.75, "interface_energy_J_per_m2": -3.71, "k_mesh": [6, 4, 1], "largest_force_eV_per_angstrom": 0.138, "relaxation_settled": true, "thickest_mixed_layer_angstrom": 0.0, "contact_atoms": 27, "contact_atoms_over_3.6_angstrom_from_the_semiconductors": 27, "structure_from_the_learned_potential": {"lattice_angstrom": [[5.035, 0.0, 0.0], [0.0, 7.121, 0.0], [0.595, -0.84, 34.932]], "species": ["Ag", "Ag", "Ag", "Ag", "Ag", "Ag", "Ag", "Ag", "Ag", "F", "F", "F", "F", "F", "F", "F", "F", "C", "C", "C", "C", "C", "C", "C", "C", "C", "C", "C", "C", "C", "C", "C", "C", "C", "C", "C", "C", "C", "C", "C", "C", "C", "C", "C", "C", "C", "C", "C", "C", "C", "C", "C", "C", "C", "C", "C", "C", "C", "C", "C", "C", "C", "C", "C", "C", "C", "C", "C", "C", "C", "C", "C", "C", "C", "C", "C", "C", "C", "C", "C", "C", "C", "C", "C", "C", "C", "C", "C", "C", "C", "C", "C", "C", "C", "C", "C", "C", "C", "C", "C", "C", "C", "C", "C", "C", "C", "C", "C", "C", "C", "C", "C", "C", "C", "C", "C", "C", "C", "C", "C", "C", "C", "C", "C", "C", "C", "C", "C", "C", "F", "F", "F", "F", "F", "F", "F", "F", "Ag", "Ag", "Ag", "Ag", "Ag", "Ag", "Ag", "Ag", "Ag", "Ag", "Ag", "Ag", "Ag", "Ag", "Ag", "Ag", "Ag", "Ag"], "cartesian_positions_angstrom": [[1.934, 2.063, -14.574], [3.614, 6.811, -14.547], [0.255, 4.438, -14.543], [4.451, 2.068, -13.101], [1.098, 6.799, -13.074], [2.768, 4.448, -13.07], [1.932, 2.059, -11.772], [3.635, 6.842, -11.719], [0.233, 4.416, -11.714], [2.521, 3.101, -9.385], [1.279, 4.918, -9.382], [3.774, 1.385, -9.374], [5.023, 3.097, -9.381], [2.499, 6.626, -9.37], [1.251, 1.396, -9.357], [0.008, 6.624, -9.369], [3.77, 4.929, -9.367], [5.032, 3.59, -8.111], [1.257, 4.419, -8.114], [2.519, 3.588, -8.11], [2.516, 0.03, -8.115], [3.775, 0.861, -8.114], [3.776, 4.422, -8.109], [5.034, 0.028, -8.109], [1.259, 0.859, -8.102], [5.033, 2.657, -6.912], [3.778, 5.355, -6.916], [3.772, 1.794, -6.917], [2.517, 6.215, -6.922], [2.514, 2.658, -6.914], [1.261, 5.35, -6.917], [1.256, 1.797, -6.914], [5.038, 6.214, -6.918], [5.035, 3.558, -5.655], [1.257, 0.886, -5.659], [3.777, 4.448, -5.658], [3.774, 0.888, -5.66], [5.034, -0.003, -5.662], [2.514, -0.0, -5.66], [1.259, 4.45, -5.658], [2.518, 3.558, -5.655], [1.258, 1.777, -4.403], [2.516, 6.228, -4.406], [3.777, 1.779, -4.405], [5.037, 2.666, -4.403], [5.034, 6.23, -4.403], [1.258, 5.342, -4.404], [3.773, 5.343, -4.402], [2.516, 2.666, -4.402], [0.0, 0.0, -3.147], [3.777, 4.451, -3.147], [0.0, 3.561, -3.147], [3.777, 0.89, -3.147], [2.518, 0.0, -3.147], [1.259, 4.451, -3.147], [2.518, 3.561, -3.147], [1.259, 0.89, -3.147], [1.259, 1.78, -1.888], [0.0, 6.231, -1.888], [1.259, 5.341, -1.888], [0.0, 2.67, -1.888], [3.777, 1.78, -1.888], [2.518, 6.231, -1.888], [3.777, 5.341, -1.888], [2.518, 2.67, -1.888], [2.518, 3.561, -0.629], [1.259, 0.89, -0.629], [2.518, 0.0, -0.629], [1.259, 4.451, -0.629], [0.0, 3.561, -0.629], [3.777, 0.89, -0.629], [0.0, 0.0, -0.629], [3.777, 4.451, -0.629], [3.777, 5.341, 0.629], [2.518, 2.67, 0.629], [3.777, 1.78, 0.629], [2.518, 6.231, 0.629], [1.259, 5.341, 0.629], [0.0, 2.67, 0.629], [1.259, 1.78, 0.629], [0.0, 6.231, 0.629], [0.0, 0.0, 1.888], [3.777, 4.451, 1.888], [0.0, 3.561, 1.888], [3.777, 0.89, 1.888], [2.518, 0.0, 1.888], [1.259, 4.451, 1.888], [2.518, 3.561, 1.888], [1.259, 0.89, 1.888], [1.259, 1.78, 3.147], [0.0, 6.231, 3.147], [1.259, 5.341, 3.147], [0.0, 2.67, 3.147], [3.777, 1.78, 3.147], [2.518, 6.231, 3.147], [3.777, 5.341, 3.147], [2.518, 2.67, 3.147], [1.26, 0.886, 4.402], [1.261, 4.45, 4.405], [2.519, 0.003, 4.404], [-0.001, 0.003, 4.402], [2.52, 3.562, 4.403], [5.038, 3.563, 4.401], [3.776, 0.891, 4.403], [3.778, 4.449, 4.404], [3.78, 1.783, 5.658], [2.52, 6.23, 5.656], [-0.003, 6.232, 5.659], [-0.0, 2.672, 5.656], [1.259, 5.343, 5.66], [1.259, 1.78, 5.658], [2.519, 2.669, 5.657], [3.777, 5.338, 5.662], [3.777, 0.875, 6.912], [-0.002, 3.574, 6.917], [0.0, 0.015, 6.919], [3.776, 4.436, 6.919], [1.256, 0.876, 6.918], [2.518, 0.014, 6.917], [1.26, 4.436, 6.916], [2.521, 3.572, 6.918], [1.263, 5.369, 8.106], [-0.002, 2.64, 8.109], [2.52, 6.203, 8.114], [3.778, 5.373, 8.113], [3.776, 1.807, 8.106], [2.519, 2.639, 8.118], [0.002, 6.197, 8.114], [1.26, 1.812, 8.11], [1.275, 4.859, 9.368], [5.025, 3.156, 9.371], [2.52, 6.707, 9.377], [3.77, 4.862, 9.377], [3.783, 1.282, 9.366], [1.252, 1.29, 9.371], [0.012, 6.7, 9.382], [2.53, 3.148, 9.385], [4.193, 5.963, 11.724], [2.537, 1.249, 11.724], [0.853, 3.594, 11.759], [1.687, 5.979, 13.075], [0.011, 1.217, 13.075], [3.372, 3.605, 13.094], [4.208, 5.973, 14.552], [2.53, 1.225, 14.551], [0.854, 3.599, 14.569], [1.692, 5.972, 16.014], [3.372, 3.599, 16.021], [0.013, 1.223, 16.009], [4.209, 5.971, 17.468], [0.854, 3.598, 17.474], [2.53, 1.224, 17.459], [1.691, 5.969, 18.92], [3.371, 3.599, 18.924], [0.013, 1.223, 18.909]]}, "structure_relaxed_in_r2scan": {"lattice_angstrom": [[5.035, 0.0, 0.0], [0.0, 7.121, 0.0], [0.582, -0.85, 36.14]], "species": ["Ag", "Ag", "Ag", "Ag", "Ag", "Ag", "Ag", "Ag", "Ag", "F", "F", "F", "F", "F", "F", "F", "F", "C", "C", "C", "C", "C", "C", "C", "C", "C", "C", "C", "C", "C", "C", "C", "C", "C", "C", "C", "C", "C", "C", "C", "C", "C", "C", "C", "C", "C", "C", "C", "C", "C", "C", "C", "C", "C", "C", "C", "C", "C", "C", "C", "C", "C", "C", "C", "C", "C", "C", "C", "C", "C", "C", "C", "C", "C", "C", "C", "C", "C", "C", "C", "C", "C", "C", "C", "C", "C", "C", "C", "C", "C", "C", "C", "C", "C", "C", "C", "C", "C", "C", "C", "C", "C", "C", "C", "C", "C", "C", "C", "C", "C", "C", "C", "C", "C", "C", "C", "C", "C", "C", "C", "C", "C", "C", "C", "C", "C", "C", "C", "C", "F", "F", "F", "F", "F", "F", "F", "F", "Ag", "Ag", "Ag", "Ag", "Ag", "Ag", "Ag", "Ag", "Ag", "Ag", "Ag", "Ag", "Ag", "Ag", "Ag", "Ag", "Ag", "Ag"], "cartesian_positions_angstrom": [[1.964, 2.073, -15.238], [3.642, 6.821, -15.241], [0.285, 4.446, -15.239], [4.482, 2.072, -13.711], [1.122, 6.82, -13.717], [2.803, 4.445, -13.716], [1.965, 2.072, -12.409], [3.638, 6.815, -12.409], [0.286, 4.446, -12.405], [2.518, 3.086, -9.367], [1.26, 4.93, -9.366], [3.778, 1.376, -9.36], [5.032, 3.081, -9.366], [2.52, 6.652, -9.371], [1.258, 1.377, -9.362], [0.001, 6.649, -9.367], [3.78, 4.929, -9.361], [5.036, 3.588, -8.121], [1.258, 4.423, -8.123], [2.516, 3.587, -8.122], [2.518, 0.029, -8.124], [3.778, 0.862, -8.119], [3.776, 4.42, -8.119], [5.038, 0.029, -8.121], [1.26, 0.866, -8.121], [5.035, 2.656, -6.923], [3.778, 5.354, -6.924], [3.775, 1.793, -6.922], [2.519, 6.218, -6.926], [2.517, 2.657, -6.923], [1.26, 5.353, -6.924], [1.258, 1.792, -6.921], [5.037, 6.218, -6.924], [5.034, 3.562, -5.666], [1.259, 0.888, -5.665], [3.775, 4.451, -5.666], [3.777, 0.889, -5.665], [5.035, -0.001, -5.666], [2.519, -0.001, -5.666], [1.258, 4.45, -5.666], [2.517, 3.561, -5.666], [1.261, 1.779, -4.407], [2.515, 6.231, -4.406], [3.777, 1.78, -4.407], [5.037, 2.671, -4.407], [5.033, 6.231, -4.406], [1.256, 5.34, -4.407], [3.774, 5.34, -4.407], [2.518, 2.672, -4.407], [0.0, 0.0, -3.147], [3.777, 4.451, -3.147], [0.0, 3.561, -3.147], [3.777, 0.89, -3.147], [2.518, 0.0, -3.147], [1.259, 4.451, -3.147], [2.518, 3.561, -3.147], [1.259, 0.89, -3.147], [1.259, 1.78, -1.888], [0.0, 6.231, -1.888], [1.259, 5.341, -1.888], [0.0, 2.67, -1.888], [3.777, 1.78, -1.888], [2.518, 6.231, -1.888], [3.777, 5.341, -1.888], [2.518, 2.67, -1.888], [2.518, 3.561, -0.629], [1.259, 0.89, -0.629], [2.518, 0.0, -0.629], [1.259, 4.451, -0.629], [0.0, 3.561, -0.629], [3.777, 0.89, -0.629], [0.0, 0.0, -0.629], [3.777, 4.451, -0.629], [3.777, 5.341, 0.629], [2.518, 2.67, 0.629], [3.777, 1.78, 0.629], [2.518, 6.231, 0.629], [1.259, 5.341, 0.629], [0.0, 2.67, 0.629], [1.259, 1.78, 0.629], [0.0, 6.231, 0.629], [0.0, 0.0, 1.888], [3.777, 4.451, 1.888], [0.0, 3.561, 1.888], [3.777, 0.89, 1.888], [2.518, 0.0, 1.888], [1.259, 4.451, 1.888], [2.518, 3.561, 1.888], [1.259, 0.89, 1.888], [1.259, 1.78, 3.147], [0.0, 6.231, 3.147], [1.259, 5.341, 3.147], [0.0, 2.67, 3.147], [3.777, 1.78, 3.147], [2.518, 6.231, 3.147], [3.777, 5.341, 3.147], [2.518, 2.67, 3.147], [1.258, 0.891, 4.406], [1.26, 4.452, 4.406], [2.518, -0.0, 4.406], [-0.001, -0.0, 4.406], [2.519, 3.56, 4.406], [5.037, 3.56, 4.406], [3.776, 0.891, 4.407], [3.778, 4.451, 4.406], [3.778, 1.781, 5.666], [2.518, 6.231, 5.664], [0.001, 6.23, 5.664], [0.002, 2.67, 5.664], [1.26, 5.341, 5.665], [1.26, 1.781, 5.666], [2.519, 2.67, 5.665], [3.777, 5.342, 5.665], [3.778, 0.876, 6.923], [0.001, 3.572, 6.923], [0.002, 0.012, 6.921], [3.777, 4.437, 6.923], [1.261, 0.878, 6.924], [2.519, 0.013, 6.922], [1.26, 4.437, 6.923], [2.518, 3.572, 6.924], [1.26, 5.367, 8.122], [0.0, 2.643, 8.12], [2.518, 6.204, 8.119], [3.778, 5.37, 8.121], [3.778, 1.805, 8.122], [2.52, 2.641, 8.121], [0.002, 6.204, 8.119], [1.259, 1.808, 8.123], [1.262, 4.866, 9.368], [5.034, 3.152, 9.363], [2.517, 6.718, 9.359], [3.777, 4.866, 9.368], [3.778, 1.302, 9.368], [1.257, 1.306, 9.369], [0.003, 6.713, 9.362], [2.521, 3.154, 9.362], [4.229, 5.968, 12.322], [2.552, 1.218, 12.328], [0.871, 3.592, 12.33], [1.711, 5.967, 13.623], [0.032, 1.219, 13.627], [3.389, 3.594, 13.624], [4.226, 5.969, 15.146], [2.548, 1.222, 15.149], [0.869, 3.596, 15.148], [1.708, 5.97, 16.552], [3.386, 3.597, 16.553], [0.029, 1.223, 16.555], [4.225, 5.971, 18.021], [0.868, 3.597, 18.022], [2.546, 1.223, 18.024], [1.706, 5.971, 19.492], [3.385, 3.597, 19.492], [0.028, 1.224, 19.494]]}}, {"contact_face": "(110)", "contact_strains_percent": [6.2, 6.2], "area_angstrom2": 26.9, "formula": "C84Ag18F12", "electron_barrier_eV": 0.64, "hole_barrier_eV": 4.66, "interface_energy_J_per_m2": -3.71, "k_mesh": [6, 4, 1], "largest_force_eV_per_angstrom": 0.276, "relaxation_settled": true, "thickest_mixed_layer_angstrom": 0.0, "contact_atoms": 18, "contact_atoms_over_3.6_angstrom_from_the_semiconductors": 18, "structure_from_the_learned_potential": {"lattice_angstrom": [[2.518, 3.561, 0.0], [-5.035, 3.561, 0.0], [-0.354, -1.596, 34.462]], "species": ["Ag", "Ag", "Ag", "Ag", "Ag", "Ag", "F", "F", "F", "F", "F", "F", "C", "C", "C", "C", "C", "C", "C", "C", "C", "C", "C", "C", "C", "C", "C", "C", "C", "C", "C", "C", "C", "C", "C", "C", "C", "C", "C", "C", "C", "C", "C", "C", "C", "C", "C", "C", "C", "C", "C", "C", "C", "C", "C", "C", "C", "C", "C", "C", "C", "C", "C", "C", "C", "C", "C", "C", "C", "C", "C", "C", "C", "C", "C", "C", "C", "C", "C", "C", "C", "C", "C", "C", "C", "C", "C", "C", "C", "C", "C", "C", "C", "C", "C", "C", "F", "F", "F", "F", "F", "F", "Ag", "Ag", "Ag", "Ag", "Ag", "Ag", "Ag", "Ag", "Ag", "Ag", "Ag", "Ag"], "cartesian_positions_angstrom": [[-4.822, 3.856, -15.725], [-2.304, 2.074, -15.69], [-2.327, 4.763, -14.244], [0.185, 2.985, -14.231], [0.188, 0.319, -13.04], [-2.348, 2.103, -12.976], [-3.768, 4.9, -10.672], [-1.264, 4.89, -10.666], [-1.277, 1.316, -10.659], [-0.018, 3.169, -10.631], [-2.522, 3.188, -10.615], [-2.517, 6.749, -10.621], [1.267, 1.818, -9.394], [-1.257, 5.374, -9.389], [0.003, 2.64, -9.384], [-1.259, 1.813, -9.385], [-2.516, 2.639, -9.373], [-2.513, 6.206, -9.374], [-1.258, 4.439, -8.193], [0.003, 3.568, -8.187], [1.265, 4.434, -8.188], [-3.768, 4.44, -8.192], [-2.514, 3.57, -8.188], [0.01, 0.015, -8.185], [0.002, 2.673, -6.921], [-1.258, 5.335, -6.926], [1.262, 1.785, -6.925], [-1.254, 1.777, -6.923], [-2.512, 6.234, -6.927], [-2.515, 2.668, -6.927], [0.001, 3.564, -5.664], [-3.774, 4.451, -5.667], [-1.258, 4.452, -5.664], [-2.515, 3.559, -5.663], [1.262, 4.45, -5.66], [2.521, 3.563, -5.667], [-0.001, 2.669, -4.406], [-2.52, 2.667, -4.4], [-1.26, 1.78, -4.403], [-1.257, 5.334, -4.402], [1.259, 1.78, -4.405], [-2.514, 6.226, -4.409], [-2.518, 3.561, -3.147], [-1.259, 4.451, -3.147], [-2.518, 7.121, -3.147], [-3.777, 4.451, -3.147], [0.0, 3.561, -3.147], [-1.259, 0.89, -3.147], [-1.259, 5.341, -1.888], [-2.518, 2.67, -1.888], [-3.777, 5.341, -1.888], [-2.518, 6.231, -1.888], [-1.259, 1.78, -1.888], [0.0, 2.67, -1.888], [-2.518, 3.561, -0.629], [-1.259, 4.451, -0.629], [-2.518, 7.121, -0.629], [-3.777, 4.451, -0.629], [0.0, 3.561, -0.629], [1.259, 4.451, -0.629], [-1.259, 5.341, 0.629], [-2.518, 2.67, 0.629], [-3.777, 5.341, 0.629], [-2.518, 6.231, 0.629], [-1.259, 1.78, 0.629], [0.0, 2.67, 0.629], [-2.518, 3.561, 1.888], [-1.259, 4.451, 1.888], [-2.518, 7.121, 1.888], [-3.777, 4.451, 1.888], [0.0, 3.561, 1.888], [1.259, 4.451, 1.888], [-1.259, 5.341, 3.147], [-2.518, 2.67, 3.147], [-3.777, 5.341, 3.147], [-2.518, 6.231, 3.147], [-1.259, 1.78, 3.147], [0.0, 2.67, 3.147], [-2.516, 3.562, 4.4], [-0.005, -0.004, 4.404], [0.001, 3.558, 4.401], [-1.256, 4.446, 4.402], [1.257, 4.448, 4.404], [-3.779, 4.443, 4.404], [0.005, 2.659, 5.659], [-2.513, 6.217, 5.662], [-2.505, 2.655, 5.658], [1.262, 1.797, 5.666], [-1.251, 5.36, 5.662], [-1.248, 1.794, 5.67], [0.008, 3.586, 6.847], [0.004, 0.028, 6.847], [-2.504, 3.59, 6.851], [-1.245, 4.42, 6.858], [-3.769, 4.412, 6.864], [1.263, 4.416, 6.868], [-2.512, 6.599, 8.091], [0.003, 3.039, 8.094], [-2.497, 3.061, 8.103], [-1.237, 4.91, 8.137], [-3.78, 4.892, 8.144], [-1.252, 1.335, 8.149], [-0.084, 4.02, 10.454], [-2.626, 5.794, 10.51], [-2.618, 3.13, 11.705], [-0.104, 1.351, 11.717], [-0.115, 4.026, 13.169], [-2.631, 5.806, 13.198], [-0.125, 1.362, 14.564], [-2.634, 3.136, 14.56], [-0.125, 4.031, 15.97], [-2.642, 5.811, 15.967], [-2.641, 3.139, 17.37], [-0.131, 1.365, 17.375]]}, "structure_relaxed_in_r2scan": {"lattice_angstrom": [[2.518, 3.561, 0.0], [-5.035, 3.561, 0.0], [-0.37, -1.588, 35.662]], "species": ["Ag", "Ag", "Ag", "Ag", "Ag", "Ag", "F", "F", "F", "F", "F", "F", "C", "C", "C", "C", "C", "C", "C", "C", "C", "C", "C", "C", "C", "C", "C", "C", "C", "C", "C", "C", "C", "C", "C", "C", "C", "C", "C", "C", "C", "C", "C", "C", "C", "C", "C", "C", "C", "C", "C", "C", "C", "C", "C", "C", "C", "C", "C", "C", "C", "C", "C", "C", "C", "C", "C", "C", "C", "C", "C", "C", "C", "C", "C", "C", "C", "C", "C", "C", "C", "C", "C", "C", "C", "C", "C", "C", "C", "C", "C", "C", "C", "C", "C", "C", "F", "F", "F", "F", "F", "F", "Ag", "Ag", "Ag", "Ag", "Ag", "Ag", "Ag", "Ag", "Ag", "Ag", "Ag", "Ag"], "cartesian_positions_angstrom": [[-4.815, 3.845, -16.376], [-2.298, 2.065, -16.367], [-2.334, 4.759, -14.811], [0.18, 2.983, -14.809], [0.172, 0.317, -13.67], [-2.344, 2.098, -13.652], [-3.769, 4.859, -10.626], [-1.258, 4.872, -10.63], [-1.264, 1.304, -10.629], [0.0, 3.153, -10.623], [-2.52, 3.15, -10.629], [-2.522, 6.704, -10.624], [1.257, 1.807, -9.38], [-1.26, 5.367, -9.38], [-0.002, 2.644, -9.379], [-1.26, 1.807, -9.38], [-2.519, 2.643, -9.382], [-2.52, 6.2, -9.377], [-1.263, 4.438, -8.18], [-0.004, 3.571, -8.179], [1.256, 4.437, -8.18], [-3.782, 4.436, -8.181], [-2.522, 3.571, -8.183], [-0.004, 0.01, -8.178], [-0.003, 2.669, -6.921], [-1.261, 5.34, -6.922], [1.256, 1.778, -6.922], [-1.262, 1.78, -6.922], [-2.521, 6.228, -6.919], [-2.521, 2.67, -6.923], [-0.001, 3.56, -5.662], [-3.777, 4.449, -5.662], [-1.26, 4.45, -5.663], [-2.518, 3.559, -5.664], [1.258, 4.45, -5.663], [2.517, 3.562, -5.662], [-0.0, 2.669, -4.404], [-2.519, 2.67, -4.404], [-1.26, 1.781, -4.404], [-1.259, 5.34, -4.405], [1.259, 1.78, -4.406], [-2.518, 6.23, -4.405], [-2.518, 3.561, -3.147], [-1.259, 4.451, -3.147], [-2.518, 7.121, -3.147], [-3.777, 4.451, -3.147], [0.0, 3.561, -3.147], [-1.259, 0.89, -3.147], [-1.259, 5.341, -1.888], [-2.518, 2.67, -1.888], [-3.777, 5.341, -1.888], [-2.518, 6.231, -1.888], [-1.259, 1.78, -1.888], [0.0, 2.67, -1.888], [-2.518, 3.561, -0.629], [-1.259, 4.451, -0.629], [-2.518, 7.121, -0.629], [-3.777, 4.451, -0.629], [0.0, 3.561, -0.629], [1.259, 4.451, -0.629], [-1.259, 5.341, 0.629], [-2.518, 2.67, 0.629], [-3.777, 5.341, 0.629], [-2.518, 6.231, 0.629], [-1.259, 1.78, 0.629], [0.0, 2.67, 0.629], [-2.518, 3.561, 1.888], [-1.259, 4.451, 1.888], [-2.518, 7.121, 1.888], [-3.777, 4.451, 1.888], [0.0, 3.561, 1.888], [1.259, 4.451, 1.888], [-1.259, 5.341, 3.147], [-2.518, 2.67, 3.147], [-3.777, 5.341, 3.147], [-2.518, 6.231, 3.147], [-1.259, 1.78, 3.147], [0.0, 2.67, 3.147], [-2.517, 3.56, 4.405], [-0.0, -0.002, 4.406], [-0.001, 3.562, 4.405], [-1.259, 4.45, 4.406], [1.259, 4.45, 4.406], [-3.778, 4.45, 4.404], [-0.003, 2.658, 5.663], [-2.52, 6.217, 5.665], [-2.519, 2.657, 5.664], [1.255, 1.792, 5.663], [-1.26, 5.354, 5.665], [-1.26, 1.792, 5.665], [-0.002, 3.589, 6.862], [-0.003, 0.026, 6.864], [-2.52, 3.589, 6.862], [-1.261, 4.422, 6.864], [-3.779, 4.422, 6.863], [1.257, 4.423, 6.865], [-2.518, 6.639, 8.113], [-0.003, 3.083, 8.111], [-2.519, 3.079, 8.108], [-1.263, 4.934, 8.111], [-3.779, 4.93, 8.111], [-1.258, 1.373, 8.113], [-0.101, 4.005, 11.034], [-2.615, 5.78, 11.052], [-2.621, 3.115, 12.173], [-0.107, 1.339, 12.173], [-0.128, 4.023, 13.744], [-2.647, 5.804, 13.753], [-0.133, 1.357, 15.078], [-2.648, 3.134, 15.077], [-0.136, 4.029, 16.519], [-2.654, 5.809, 16.518], [-2.66, 3.142, 17.95], [-0.144, 1.365, 17.951]]}}], "run_times": ["structure search with the learned potential PET-MAD, 3 runs (114 to 166 atoms): 850 to 1,173 s each on 16 vCPUs (Intel Xeon).", "r²SCAN relaxation in our DFT code, 3 runs (114 to 166 atoms): 676 to 1,076 s each on 16 vCPUs (Intel Xeon).", "r²SCAN single point in our DFT code, 3 runs (114 to 166 atoms): 321 to 868 s each on 16 vCPUs (Intel Xeon)."]}